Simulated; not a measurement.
{"material": "HfO2 with C on 3.12% of the cation sites, stress-free", "series": ["HfO2 with 1 X on cation sites, in a cell of 32 formula units, stress-free: the element X changes", "Fluorite oxides with 1 C on cation sites, in a cell of 32 formula units, stress-free: the host changes", "HfO2 with n C on cation sites, in a cell of 32 formula units, stress-free: the number n changes"], "method": "Plane-wave PAW DFT in our DFT code, with static nuclei, in a neutral periodic cell of 32 formula units, Hf31CO64. Structures were searched with the learned potential PET-MAD, which also proposed the steps, and relaxed on r²SCAN+rVV10's forces at the k-point (¼, ¼, ¼). Values in r²SCAN, PBEsol and LDA are each relaxed again in that functional, on its own lattice, and HSE06's are single points on the r²SCAN+rVV10 structures. Energies, gaps and charges are taken on four k-points that include Γ, after a search for lower electronic states, which also tries spin in the main method, and in the others if the gap is narrow. A gap is between the last filled and the first empty level there, a defect's included. The smooth cutoff is centred at 570 eV, or 510 eV in HSE06. The cell's edges are free and its angles held, but for the monoclinic phase's own. The polar phase's long axis is a, its polar and spacer layers alternate along b, and its polar axis is c. Space groups are those of the pure oxides. Each phase was tested for a plateau by relaxing its atoms further, towards 0.001 eV/Å, and then its cell if they moved, and any fall of over 0.5 meV per formula unit was kept. The cations are in one fixed quasi-random arrangement. Coordinations are Hoppe's effective ones, with their weighted bond lengths. The search for the tetragonal phase leans against forms in which Hf and Zr lose their eighth bond, and of two searches for a sevenfold phase, one that keeps it whole is preferred to one that half collapses. Two cells' levels are lined up by the mean electrostatic potential at their O atoms. There is no vibrational, surface or interface energy.", "known_errors": ["The checks against measurements give mean differences, for r²SCAN+rVV10 unless another method is named. Our marks were set beforehand. A value's is in brackets, and changes between compositions or stresses have to be within 50% of their size, with 80% going the right way.", "The polar phase's lattice constants, against measured ones of HfO2 with Ce, Y or Zr and of ZrO2: 0.6% off on 16 values (mark 1%). This met our marks.", "The HSE06 gap, against a film of Hf0.5Zr0.5O2: 6% too high on 1 value (mark 10%). This met our marks.", "The tetragonal phase's energy over the monoclinic's at 0 K, against the heats of that change in hot HfO2 and ZrO2: 28% too high on 2 values (mark 30%); the change is 98% off. This missed our marks.", "Whether the dopants with which one lab found a high remanent polarisation (Y, La, Sr, Ba, Nd, Sm and Er) favour polar over monoclinic HfO2, at 6.25%, more than those with a low one (Al, Ga, In, Mg, Co and Ni): 42 of 42 pairs go the right way. This met our marks. The order within either group wasn't tested.", "Which way HfO2's phases move with more Y, Sr, Ba, Mg or Ce, against experiment: 5 of 6 go the right way. This met our marks. The wrong one is Mg's.", "Other dopants weren't checked, nor the effects of vacancies or strain.", "VASP's r²SCAN+rVV10 differs by 6% on 23 energies (of 36 meV per formula unit on average).", "In undoped crystals, on 33 energies (of 47 meV per formula unit on average), the differences from the RPA are 6% for r²SCAN+rVV10, 33% for r²SCAN, 13% for PBEsol, 35% for LDA and 50% for HSE06.", "A doped cell's stress-free phases are searched twice, the second time harder. So a lower form may remain.", "Another quasi-random arrangement of the dopants changed 84 energies between phases by 24% on average, and 28 meV per formula unit at most."], "doubts": ["Some of these results are doubtful; see the notes after them."], "energy_over_the_polar_phase_meV_per_formula_unit": {"monoclinic (P2₁/c)": {"r²SCAN+rVV10": -45.9, "r²SCAN": -63.6, "PBEsol": -62.1, "LDA": -50.6, "HSE06": -73.5, "methods_agree_on_the_sign": "yes"}, "antipolar orthorhombic (Pbca)": {"r²SCAN+rVV10": -15.2, "r²SCAN": -12.0, "PBEsol": -12.8, "LDA": -14.4, "HSE06": -9.8, "methods_agree_on_the_sign": "yes"}, "tetragonal (P4₂/nmc)": {"r²SCAN+rVV10": 53.9, "r²SCAN": 52.3, "PBEsol": 49.4, "LDA": 47.6, "HSE06": 47.7, "methods_agree_on_the_sign": "yes"}, "non-polar orthorhombic (Pbcn)": {"r²SCAN+rVV10": 93.7, "r²SCAN": 50.9, "PBEsol": 90.1, "HSE06": 29.8, "methods_agree_on_the_sign": "yes among these, but there is no value in LDA"}}, "lowest_of_these": {"r²SCAN+rVV10": "monoclinic", "r²SCAN": "monoclinic", "PBEsol": "monoclinic", "LDA": "monoclinic", "HSE06": "monoclinic"}, "changes": {"from": "HfO2, stress-free", "the monoclinic (P2₁/c) phase's energy over the polar phase's, in meV per formula unit": {"r²SCAN+rVV10": -1.7, "r²SCAN": -1.9, "PBEsol": -1.3, "LDA": -1.0, "HSE06": -4.2, "methods_agree_on_the_sign": "too close to tell"}, "the antipolar orthorhombic (Pbca) phase's energy over the polar phase's, in meV per formula unit": {"r²SCAN+rVV10": 4.6, "r²SCAN": 4.0, "PBEsol": 3.9, "LDA": 4.2, "HSE06": 3.6, "methods_agree_on_the_sign": "yes"}, "the tetragonal (P4₂/nmc) phase's energy over the polar phase's, in meV per formula unit": {"r²SCAN+rVV10": -27.4, "r²SCAN": -30.4, "PBEsol": -25.9, "LDA": -20.7, "HSE06": -29.5, "methods_agree_on_the_sign": "yes"}, "the non-polar orthorhombic (Pbcn) phase's energy over the polar phase's, in meV per formula unit": {"r²SCAN+rVV10": 27.8, "r²SCAN": 30.5, "PBEsol": 27.5, "HSE06": 33.9, "methods_agree_on_the_sign": "yes among these, but there is no value in LDA"}, "the polar phase's gap, in eV": {"r²SCAN+rVV10": -0.6, "r²SCAN": -0.56, "PBEsol": -0.56, "LDA": -0.64, "HSE06": -0.6, "methods_agree_on_the_sign": "yes"}, "the polar phase's last filled and first empty levels, in eV": {"HSE06": [0.21, -0.4]}}, "phases": {"polar orthorhombic (Pca2₁)": {"search": "PET-MAD relaxed 51 starts, of which 51 kept this phase, and r²SCAN+rVV10 refined 2.", "r²SCAN+rVV10": {"a_b_c_A": [5.23, 5.023, 5.046], "volume_per_cation_site_A3": 33.14, "by_element": {"C": {"coordination": 3.0, "bond_A": 1.289, "bader_charge_e": 2.36}, "Hf": {"coordination": 6.7, "bond_A": 2.129, "bader_charge_e": 2.73}, "O": {"coordination": 3.3, "bond_A": 2.086, "bader_charge_e": -1.36}}, "mean_anion_shifts_from_fluorite_A": {"tetragonal_along_a": 0.347, "polar_along_c": 0.274, "antipolar_along_c": 0.282}, "rms_shift_from_the_pure_phase_A": 0.17}, "r²SCAN": {"a_b_c_A": [5.246, 5.036, 5.062]}, "PBEsol": {"a_b_c_A": [5.227, 5.024, 5.045]}, "LDA": {"a_b_c_A": [5.18, 4.983, 5.001]}, "gap_eV": {"r²SCAN+rVV10": 4.38, "r²SCAN": 4.42, "PBEsol": 3.82, "LDA": 3.73, "HSE06": 5.54}}, "monoclinic (P2₁/c)": {"search": "PET-MAD relaxed 51 starts, of which 50 kept this phase, and r²SCAN+rVV10 refined 2.", "r²SCAN+rVV10": {"a_b_c_A": [5.28, 5.11, 5.162], "angles_deg": [90.0, 90.0, 99.4], "volume_per_cation_site_A3": 34.35, "by_element": {"C": {"coordination": 3.0, "bond_A": 1.284, "bader_charge_e": 2.39}, "Hf": {"coordination": 6.7, "bond_A": 2.124, "bader_charge_e": 2.72}, "O": {"coordination": 3.3, "bond_A": 2.083, "bader_charge_e": -1.36}}}, "r²SCAN": {"a_b_c_A": [5.304, 5.131, 5.165], "angles_deg": [90.0, 90.0, 99.5]}, "PBEsol": {"a_b_c_A": [5.283, 5.115, 5.16], "angles_deg": [90.0, 90.0, 99.7]}, "LDA": {"a_b_c_A": [5.234, 5.069, 5.12], "angles_deg": [90.0, 90.0, 99.7]}, "gap_eV": {"r²SCAN+rVV10": 4.48, "r²SCAN": 4.51, "PBEsol": 3.9, "LDA": 3.83, "HSE06": 5.62}, "last_filled_and_first_empty_levels'_shifts_from_the_polar_phase_eV": {"HSE06": [0.0, 0.07]}}, "antipolar orthorhombic (Pbca)": {"search": "PET-MAD relaxed 51 starts, of which 51 kept this phase, and r²SCAN+rVV10 refined 2.", "r²SCAN+rVV10": {"a_b_c_A": [5.217, 5.0, 5.053], "volume_per_cation_site_A3": 32.95, "by_element": {"C": {"coordination": 3.0, "bond_A": 1.289, "bader_charge_e": 2.36}, "Hf": {"coordination": 6.8, "bond_A": 2.131, "bader_charge_e": 2.73}, "O": {"coordination": 3.3, "bond_A": 2.088, "bader_charge_e": -1.36}}}, "r²SCAN": {"a_b_c_A": [5.228, 5.016, 5.067]}, "PBEsol": {"a_b_c_A": [5.216, 5.001, 5.051]}, "LDA": {"a_b_c_A": [5.174, 4.958, 5.006]}, "gap_eV": {"r²SCAN+rVV10": 4.29, "r²SCAN": 4.33, "PBEsol": 3.74, "LDA": 3.66, "HSE06": 5.46}, "last_filled_and_first_empty_levels'_shifts_from_the_polar_phase_eV": {"HSE06": [0.02, -0.07]}}, "tetragonal (P4₂/nmc)": {"search": "PET-MAD relaxed 91 starts, of which 91 kept this phase, and r²SCAN+rVV10 refined 6.", "r²SCAN+rVV10": {"a_b_c_A": [5.192, 5.045, 5.076], "volume_per_cation_site_A3": 33.24, "by_element": {"C": {"coordination": 3.0, "bond_A": 1.295, "bader_charge_e": 2.36}, "Hf": {"coordination": 6.5, "bond_A": 2.126, "bader_charge_e": 2.73}, "O": {"coordination": 3.2, "bond_A": 2.087, "bader_charge_e": -1.36}}, "rms_shift_from_the_pure_phase_A": 0.33, "share_of_Hf_and_Zr_with_eight_bonds_of_those_that_vacancies_allow": 0.52}, "r²SCAN": {"a_b_c_A": [5.214, 5.058, 5.09]}, "PBEsol": {"a_b_c_A": [5.184, 5.045, 5.078]}, "LDA": {"a_b_c_A": [5.125, 5.003, 5.035]}, "gap_eV": {"r²SCAN+rVV10": 4.91, "r²SCAN": 4.96, "PBEsol": 4.34, "LDA": 4.25, "HSE06": 6.1}, "last_filled_and_first_empty_levels'_shifts_from_the_polar_phase_eV": {"HSE06": [-0.2, 0.36]}}, "non-polar orthorhombic (Pbcn)": {"search": "PET-MAD relaxed 51 starts, of which 51 kept this phase, and r²SCAN+rVV10 refined 2.", "r²SCAN+rVV10": {"a_b_c_A": [5.72, 4.886, 5.197], "volume_per_cation_site_A3": 36.31, "by_element": {"C": {"coordination": 3.0, "bond_A": 1.299, "bader_charge_e": 2.36}, "Hf": {"coordination": 5.7, "bond_A": 2.074, "bader_charge_e": 2.73}, "O": {"coordination": 2.8, "bond_A": 2.037, "bader_charge_e": -1.36}}}, "r²SCAN": {"a_b_c_A": [5.754, 4.886, 5.223]}, "PBEsol": {"a_b_c_A": [5.726, 4.887, 5.2]}, "gap_eV": {"r²SCAN+rVV10": 4.88, "r²SCAN": 4.88, "PBEsol": 4.33, "HSE06": 6.01}, "last_filled_and_first_empty_levels'_shifts_from_the_polar_phase_eV": {"HSE06": [-0.21, 0.26]}}}, "r²SCAN+rVV10_structure_of_the_polar_phase": {"cell_A": [[10.459, 0.0, 0.0], [0.0, 10.046, 0.0], [0.0, 0.0, 10.093]], "fractional_positions": {"C": "0.0551 0.8967 0.0126", "Hf": "0.0138 0.0146 0.4968; 0.9818 0.2377 0.2392; 0.9818 0.2411 0.7561; 0.0165 0.5139 0.0015; 0.0122 0.5051 0.5031; 0.9779 0.7372 0.2577; 0.9877 0.7440 0.7431; 0.2352 0.0201 0.2435; 0.2294 0.0234 0.7458; 0.2595 0.2423 0.9977; 0.2656 0.2455 0.4965; 0.2301 0.5093 0.2521; 0.2325 0.5106 0.7499; 0.2750 0.7326 0.0036; 0.2622 0.7477 0.4995; 0.5145 0.0138 0.9980; 0.5173 0.0143 0.4993; 0.4826 0.2466 0.2474; 0.4825 0.2460 0.7495; 0.5173 0.5083 0.9976; 0.5144 0.5129 0.5016; 0.4816 0.7478 0.2527; 0.4814 0.7470 0.7483; 0.7342 0.0172 0.2448; 0.7342 0.0172 0.7489; 0.7672 0.2409 0.0003; 0.7677 0.2465 0.4981; 0.7317 0.5102 0.2512; 0.7347 0.5143 0.7526; 0.7593 0.7470 0.0087; 0.7628 0.7480 0.5026", "O": "0.1363 0.1539 0.1292; 0.1153 0.1460 0.3716; 0.1313 0.1473 0.6165; 0.1306 0.1644 0.8622; 0.0642 0.4152 0.1793; 0.1823 0.4135 0.4324; 0.0654 0.4147 0.6835; 0.1860 0.4225 0.9354; 0.1321 0.6512 0.1289; 0.1109 0.6430 0.3790; 0.1316 0.6489 0.6260; 0.1190 0.6555 0.8764; 0.0581 0.9051 0.1405; 0.1734 0.9068 0.4109; 0.0679 0.9148 0.6779; 0.1633 0.9139 0.9505; 0.3819 0.1096 0.1224; 0.3654 0.1087 0.3716; 0.3798 0.1096 0.6233; 0.3659 0.1028 0.8749; 0.3164 0.3449 0.1834; 0.4338 0.3433 0.4314; 0.3152 0.3439 0.6785; 0.4325 0.3406 0.9302; 0.3830 0.6085 0.1251; 0.3623 0.6114 0.3754; 0.3810 0.6113 0.6245; 0.3701 0.6047 0.8739; 0.3143 0.8449 0.1775; 0.4295 0.8465 0.4313; 0.3119 0.8461 0.6817; 0.4259 0.8445 0.9289; 0.6258 0.1514 0.1221; 0.6172 0.1499 0.3726; 0.6312 0.1521 0.6235; 0.6114 0.1472 0.8738; 0.5647 0.4160 0.1805; 0.6816 0.4155 0.4307; 0.5650 0.4171 0.6835; 0.6843 0.4166 0.9301; 0.6314 0.6488 0.1264; 0.6131 0.6510 0.3775; 0.6327 0.6495 0.6274; 0.6145 0.6523 0.8775; 0.5656 0.9133 0.1782; 0.6823 0.9161 0.4331; 0.5646 0.9154 0.6800; 0.6878 0.9155 0.9322; 0.8702 0.1123 0.1266; 0.8679 0.1062 0.3739; 0.8820 0.1095 0.6214; 0.8546 0.1243 0.8641; 0.8163 0.3483 0.1786; 0.9330 0.3416 0.4251; 0.8170 0.3502 0.6734; 0.9319 0.3512 0.9284; 0.8821 0.6100 0.1271; 0.8628 0.6093 0.3769; 0.8832 0.6111 0.6257; 0.8674 0.6267 0.8776; 0.8138 0.8404 0.1882; 0.9313 0.8424 0.4315; 0.8190 0.8452 0.6860; 0.9573 0.8572 0.9491"}}, "notes_on_the_results": {"doubts": ["The cell that is listed as tetragonal is so only on average. It has distorted with the cell's own period, and only 52% of the Hf and Zr that could have eight bonds keep them. An undistorted tetragonal phase would lie higher.", "In LDA, the Pbcn phase relaxed to a structure nearer to the tetragonal phase. It ended 0.35 Å rms from the pure tetragonal phase, with 2 atoms over 0.7 Å from its sites, and 16% of the way to the antipolar phase."]}, "run_times": ["one phase's search with PET-MAD, and its r²SCAN+rVV10 relaxations in our DFT code, 10 runs (96 atoms): 243 to 1,315 s each on 8 vCPUs (AMD EPYC, Intel Xeon).", "tighter r²SCAN+rVV10 relaxations of the phases in our DFT code, 5 runs (96 atoms): 97 to 252 s each on 8 vCPUs (AMD EPYC, Intel Xeon).", "r²SCAN+rVV10 single points in our DFT code, with a search for lower electronic states and Bader charges (96 atoms): 2,699 s on 8 vCPUs (Intel Xeon).", "the phases, bands and saddle relaxed again in r²SCAN, in our DFT code, with steps from PET-MAD (96 atoms): 3,945 s on 8 vCPUs (Intel Xeon).", "tighter r²SCAN relaxations of the phases in our DFT code (96 atoms): 424 s on 8 vCPUs (Intel Xeon).", "r²SCAN single points in our DFT code, with a search for lower electronic states (96 atoms): 1,690 s on 8 vCPUs (Intel Xeon).", "the phases, bands and saddle relaxed again in PBEsol, in our DFT code, with steps from PET-MAD (96 atoms): 2,961 s on 8 vCPUs (Intel Xeon).", "tighter PBEsol relaxations of the phases in our DFT code (96 atoms): 927 s on 8 vCPUs (Intel Xeon).", "PBEsol single points in our DFT code, with a search for lower electronic states (96 atoms): 443 s on 8 vCPUs (Intel Xeon).", "the phases, bands and saddle relaxed again in LDA, in our DFT code, with steps from PET-MAD (96 atoms): 7,539 s on 8 vCPUs (Intel Xeon).", "tighter LDA relaxations of the phases in our DFT code (96 atoms): 328 s on 8 vCPUs (Intel Xeon).", "LDA single points in our DFT code, with a search for lower electronic states (96 atoms): 277 s on 8 vCPUs (Intel Xeon).", "HSE06 single points in our DFT code, with a search for lower electronic states (96 atoms): 2,672 s on 16 vCPUs (AMD EPYC).", "HSE06 single points in our DFT code, with a search for lower electronic states, 2 runs (96 atoms): 17 to 79 s each on one H100."]}